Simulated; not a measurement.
{"formula": "CsMn(SCN)3", "space_group": "P2_1/c", "property": "relaxed structure and formation energy", "method": {"name": "r²SCAN", "program": "dft", "known_error": "On compounds other than oxides and halides in our tests, it missed measured formation enthalpies by 0.06 eV per atom and volumes by 1.6% on average. Its competing phases and elements may have used any of our builds. Put on one zero, their energies agreed within 0.13 meV per atom in nine of ten, but about one magnetic run in fifty ended in another state."}, "notes": ["The hull is built from a list of measured and predicted phases of these elements, in the same method. Most of those were relaxed by a learned potential and then loosely by DFT, which in a few left the potential's cell as it was.", "In our tests the cohesive energies of 22 transition metals missed by 0.4 eV per atom on average, and a compound carries its elements' errors in proportion.", "A label such as Mn1 counts that element's sites, in the structure's order.", "Our list of phases has no other structure of this formula, so none was compared.", "Its gap is called direct or indirect in the zone of the magnetic cell, which is twice as large as the crystal's primitive cell and folds its bands.", "r²SCAN can choose the wrong magnetic order, or give one to a crystal that really has none."], "caution": "Some of these results are doubtful; see the notes after them.", "structure": {"cell": {"a": 5.681, "b": 13.665, "c": 13.547, "beta": 109.08}, "sites": [["Cs", "4e", 0.071, 0.2206, 0.2148], ["Mn", "2a", 0, 0, 0], ["Mn", "2d", 0.5, 0, 0.5], ["C", "4e", 0.0369, 0.5961, 0.0758], ["C", "4e", 0.3236, 0.5494, 0.738], ["C", "4e", 0.4812, 0.6224, 0.4944], ["N", "4e", 0.1535, 0.0611, 0.426], ["N", "4e", 0.2093, 0.5028, 0.6654], ["N", "4e", 0.2783, 0.5911, 0.4738], ["S", "4e", 0.239, 0.1671, 0.9776], ["S", "4e", 0.2956, 0.6482, 0.0783], ["S", "4e", 0.4797, 0.6157, 0.8383]], "relaxed_in": "r²SCAN", "before_relaxation": {"source": "a measured one from the Crystallography Open Database", "space_group": "P2_1/c", "cell": {"a": 5.654, "b": 13.246, "c": 13.408, "beta": 108.96}, "sites": [["Cs", "4e", 0.0673, 0.2246, 0.2167], ["Mn", "2a", 0, 0, 0], ["Mn", "2d", 0.5, 0, 0.5], ["C", "4e", 0.0528, 0.5945, 0.0823], ["C", "4e", 0.3329, 0.5525, 0.7414], ["C", "4e", 0.4875, 0.625, 0.49], ["N", "4e", 0.1358, 0.057, 0.4194], ["N", "4e", 0.2159, 0.5063, 0.6679], ["N", "4e", 0.2864, 0.5918, 0.4695], ["S", "4e", 0.2297, 0.1733, 0.9797], ["S", "4e", 0.3084, 0.6518, 0.0829], ["S", "4e", 0.4938, 0.6215, 0.8433]]}}, "values": {"formation_energy_eV_per_atom": -0.28, "energy_above_hull_meV_per_atom": 175, "cohesive_energy_eV_per_atom": 4.82, "band_gap_eV": 2.52, "gap_is_direct": true, "least_direct_gap_eV": 2.52, "density_g_per_cm3": 2.42, "volume_Å3_per_atom": 22.59, "magnetic_order": "antiferromagnetic", "kind_of_order_is_decided_in_this_method": true, "net_moment_μB_per_formula_unit": 0.0, "dimensions_of_bonding": 3, "is_polar": false, "nearest_neighbours_Å": {"C–N": 1.17, "C–S": 1.62, "Mn–N": 2.07, "Cs–N": 3.21}, "neighbours": {"Cs": "3 N (1 at 3.21, 1 at 3.27 and 1 at 3.50 Å), 4 C at 3.53 to 4.03 Å, 7 S at 3.64 to 4.23 Å and 1 Mn at 4.12 Å [4 more C at 4.48 to 4.58 Å]", "Mn1": "4 N (2 at 2.13 and 2 at 2.17 Å) and 2 S at 2.72 Å [MnN₄S₂ octahedron]", "Mn2": "2 N at 2.07 Å (180° apart) and 4 S (2 at 2.67 and 2 at 2.72 Å) [MnN₂S₄ octahedron, angles 86 to 94°]", "C1": "1 N at 1.18 Å, 1 S at 1.62 Å (N–C–S 178°) and 1 Cs at 3.53 Å", "C2": "1 N at 1.17 Å, 1 S at 1.63 Å (N–C–S 179°) and 2 Cs at 3.93 and 4.03 Å", "C3": "1 N at 1.17 Å and 1 S at 1.63 Å (N–C–S 179°)", "N1, N2 and N3": "1 C at 1.17 to 1.18 Å, 1 Mn at 2.07 to 2.17 Å (C–N–Mn 147 to 154°) and 1 Cs at 3.21 to 3.50 Å", "S1 and S3": "1 C at 1.63 Å, 1 Mn at 2.67 to 2.72 Å (C–S–Mn 98 to 103°) and 2 Cs at 3.64 to 3.72 Å", "S2": "1 C at 1.62 Å, 1 Mn at 2.72 Å (C–S–Mn 100°) and 3 Cs (1 at 3.90, 1 at 4.12 and 1 at 4.23 Å)"}, "lowest_mixture_of_other_formulas": [{"formula": "N2", "space_group": "Pa-3", "share_of_atoms": 0.273, "formation_energy_eV_per_atom": -0.016, "structure_is_from": "the Materials Project"}, {"formula": "C", "share_of_atoms": 0.273}, {"formula": "Cs2S5", "space_group": "P2_12_12_1", "share_of_atoms": 0.171, "formation_energy_eV_per_atom": -0.757, "structure_is_from": "the Materials Project"}, {"formula": "CsMn4S8", "space_group": "R-3m", "share_of_atoms": 0.144, "formation_energy_eV_per_atom": -0.939, "structure_is_from": "Alexandria"}, {"formula": "Cs2Mn3S4", "space_group": "Ibam", "share_of_atoms": 0.14, "formation_energy_eV_per_atom": -1.331, "structure_is_from": "the Materials Project"}], "energy_above_that_mixture_meV_per_atom": 175}, "measured": ["Measured at 20 K: a = 5.654 Å, b = 13.246 Å, c = 13.408 Å and β = 108.96° (Geers et al., Chemical Science, 2023; COD 1568497). The relaxed volume is 4.7% larger. In the measured cell, the relaxed fractional coordinates put every atom within 0.13 Å of its measured place. One Mn atom's 2 nearest N in the measured crystal lie at a mean of 2.13 Å, and in the relaxed one the same atoms lie at a mean of 2.07 Å. Either the calculation or the measurement may be at fault, since published coordinates are often much less sure than the cell.", "The measured magnetic order is antiferromagnetic, in a noncoplanar pattern (quoted by Cliffe, Inorganic Chemistry, 2024).", "A real order can be non-collinear, or repeat over a longer distance than any of the few arrangements that are calculated.", "Measured: volume 21.68 Å³/atom (50 K, diffraction).", "Measured: volume 22.14 Å³/atom (300 K, diffraction).", "Measured: volume 21.58 Å³/atom (13 K, diffraction)."], "notes_on_the_results": {"notes": ["DFT reaches this structure both by itself and after a learned potential has taken the relaxation's first steps. No distortion of lower symmetry was looked for, except any that an order of spins or orbitals brings, so the crystal may be unstable against one.", "The formation energy is relative to bcc Cs, antiferromagnetic δ-Mn (lower in r²SCAN than its usual form), graphite, N₂ molecules and orthorhombic S₈.", "The relaxed crystal is itself among the listed phases, and the Materials Project or the COD lists a sample in its space group.", "Without a U, the gap in r²SCAN of a compound with moments on an open d shell can be several times too narrow."]}, "run_times": {"relaxation_and_ground_state": ["The learned potential PET-OMat, first guess at the structure, which DFT may not use (44 atoms): 15 s on 4 vCPUs (AMD EPYC).", "r²SCAN single point, 25 runs (spin-polarised): from 13 s (44 atoms, 12 k-points, light settings) to 79 s (88 atoms, 24 k-points) on 16 vCPUs (AMD EPYC), summing to 12 min.", "r²SCAN relaxation, 3 runs (spin-polarised): from 29 s (44 atoms, 8 k-points, 5 steps) to 54 s (88 atoms, 6 k-points, 5 steps) on 16 vCPUs (AMD EPYC), summing to 2.1 min.", "r²SCAN single point with band energies, 2 runs (88 atoms, 24 k-points, spin-polarised): 1.9 min (bands at 7 k-points) and 7.3 min (bands at 57 k-points) on 16 vCPUs (AMD EPYC).", "Together these used 6.2 vCPU-hours."]}}